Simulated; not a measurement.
{"formula": "C11H12Cl3N2O2PS", "space_group": "P-1", "property": "orbital make-up of the electronic states", "method": {"name": "r²SCAN+rVV10, with Löwdin's projections of the states", "program": "our DFT code", "known_error": "In our tests on 61 crystals, our DFT code and VASP agreed within 0.05 eV on a centre and 1 point on a share nine times in ten, but another choice of orbitals often changes a share by 10 to 60% of itself, and typically moves a centre by 0.1 eV, or by 0.3 for an early metal's d and 0.7 for a metal's p."}, "notes": ["Our DFT code projects the states on free atoms' orbitals, made orthogonal by Löwdin's method, and our own script averages over energy, so counts and shares are approximate.", "A shell's centre is the mean energy of the middle 80% of its filled states, over all its element's atoms, and its marks are the means around their 10% and 90% points. Its count includes its share of the bonds, so a formally empty shell has one too.", "Energies are from the valence-band top, and states are counted down to −12 eV. A shell may have gaps between its marks, so its centre is a mean and needn't be a level. Weight in a distant band can pull a mark far out, and the centre too.", "The shares of the highest filled and the lowest empty state are means over any states that are degenerate with them. Those within 0.3 eV can differ, since a flatter band nearby can outweigh that state.", "The rest of the states lies in shells that aren't named, such as most elements' outer s, or in no orbital, as between the atoms.", "The remaining notes are on the crystal's structure and ground state.", "In a crystal of molecules, the gap in r²SCAN+rVV10 was typically 35 to 45% narrower than by G₀W₀ in our tests."], "caution": "Some of these results are doubtful; see the notes after them.", "values": {"filled_shells": {"C 2p": {"electrons_per_atom": 2.8, "centre_eV": -5.27, "lower_mark_eV": -9.6, "upper_mark_eV": -1.2}, "H 1s": {"electrons_per_atom": 0.7, "centre_eV": -6.26, "lower_mark_eV": -10.1, "upper_mark_eV": -2.7}, "P 3p": {"electrons_per_atom": 1.7, "centre_eV": -5.56, "lower_mark_eV": -8.7, "upper_mark_eV": -3.4}, "O 2p": {"electrons_per_atom": 5.0, "centre_eV": -2.68, "lower_mark_eV": -5.9, "upper_mark_eV": -1.2}, "N 2p": {"electrons_per_atom": 3.6, "centre_eV": -6.19, "lower_mark_eV": -10.4, "upper_mark_eV": -1.2}, "S 3p": {"electrons_per_atom": 3.8, "centre_eV": -4.07, "lower_mark_eV": -7.9, "upper_mark_eV": -1.3}, "Cl 3p": {"electrons_per_atom": 5.1, "centre_eV": -3.5, "lower_mark_eV": -7.0, "upper_mark_eV": -2.1}}, "shares_within_0.3_eV_of_the_valence_band_top_percent": {"C 2p": 49, "N 2p": 31, "S 3p": 12, "O 2p": 4, "H 1s": 2, "Cl 3p": 1, "the rest": 2}, "shares_within_0.3_eV_of_the_conduction_band_bottom_percent": {"C 2p": 61, "Cl 3p": 12, "S 3p": 5, "N 2p": 2, "H 1s": 1, "the rest": 19}, "shares_of_the_highest_filled_state_percent": {"C 2p": 46, "N 2p": 35, "S 3p": 12, "O 2p": 4, "H 1s": 1, "the rest": 2}, "shares_of_the_lowest_empty_state_percent": {"C 2p": 71, "S 3p": 7, "Cl 3p": 7, "N 2p": 1, "H 1s": 1, "the rest": 13}}, "structure": {"cell": {"a": 7.503, "b": 7.799, "c": 13.809, "alpha": 101.6, "beta": 100.45, "gamma": 104.68}, "sites": [["C", "2i", 0.0217, 0.2501, 0.0403], ["C", "2i", 0.0492, 0.8519, 0.8095], ["C", "2i", 0.0716, 0.3573, 0.6812], ["C", "2i", 0.1361, 0.1829, 0.1908], ["C", "2i", 0.2847, 0.1623, 0.2687], ["C", "2i", 0.3094, 0.2485, 0.3714], ["C", "2i", 0.3675, 0.3139, 0.0922], ["C", "2i", 0.3966, 0.0505, 0.2419], ["C", "2i", 0.4393, 0.8821, 0.5815], ["C", "2i", 0.4473, 0.2266, 0.4458], ["C", "2i", 0.4668, 0.9715, 0.6834], ["H", "2i", 0.1016, 0.6817, 0.081], ["H", "2i", 0.1168, 0.9016, 0.7538], ["H", "2i", 0.1453, 0.3401, 0.932], ["H", "2i", 0.16, 0.3742, 0.7566], ["H", "2i", 0.2213, 0.3337, 0.3924], ["H", "2i", 0.3314, 0.8985, 0.5233], ["H", "2i", 0.37, 0.2734, 0.0122], ["H", "2i", 0.3727, 0.9745, 0.1634], ["H", "2i", 0.383, 0.0611, 0.7046], ["H", "2i", 0.4682, 0.5897, 0.2446], ["H", "2i", 0.462, 0.2564, 0.1359], ["H", "2i", 0.4665, 0.2951, 0.5252], ["P", "2i", 0.4613, 0.5657, 0.1388], ["O", "2i", 0.3246, 0.6549, 0.0931], ["O", "2i", 0.3379, 0.3806, 0.8724], ["N", "2i", 0.0213, 0.2958, 0.9537], ["N", "2i", 0.1757, 0.2409, 0.1048], ["S", "2i", 0.18, 0.811, 0.9145], ["Cl", "2i", 0.0596, 0.1409, 0.6044], ["Cl", "2i", 0.1574, 0.6371, 0.3064], ["Cl", "2i", 0.1819, 0.5361, 0.6308]], "relaxed_in": "r²SCAN+rVV10", "starting_structure": "a measured one from the Crystallography Open Database"}, "ground_state": {"method": "r²SCAN+rVV10", "program": "our DFT code", "energy_above_hull_meV_per_atom": 287, "magnetic_order": "none"}, "notes_on_the_results": {"notes": ["What a shell has below the lowest energy that is counted, as in the 2s bands of N, O and F, is left out, so its count can be short. That limit may run through a band here, so the marks and centres of H 1s and N 2p may depend on it.", "The remaining notes are on the crystal's structure and ground state.", "Its volume ends 5% smaller than in the measured structure from which it began. The calculation leaves out thermal and zero-point expansion."]}, "run_times": {"this_property": ["Our DFT code, r²SCAN+rVV10 single point with density of states (64 atoms, 48 k-points, 320-point k-mesh for the density of states): 3.1 min on 16 vCPUs (AMD EPYC)."]}}